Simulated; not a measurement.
{"formula": "LiPuBr3", "space_group": "P2_1/m", "property": "relaxed structure and formation energy", "method": {"name": "r²SCAN+rVV10", "program": "dft", "known_error": "On compounds of Pa to Cm in our tests, with or without rVV10, it missed over 50 measured formation enthalpies by 0.07 to 0.08 eV per atom and 147 volumes by 2.2% on average."}, "notes": ["A learned potential took the relaxation's first steps, and DFT finished it. No distortion of lower symmetry was looked for, except any that an order of spins or orbitals brings, so the crystal may be unstable against one.", "The values with spin–orbit coupling rest on a further run, with no atom moved and the spins started along c. All the others leave it out. With Pa to Cm we haven't tested the coupling's effect on the formation energy against measurement, and it can differ much between functionals and between programs.", "The hull is built from a list of measured and predicted phases of these elements, in the same method. Most of those were relaxed by a learned potential and then loosely by DFT, which in a few left the potential's cell as it was.", "In our tests the cohesive energies of Th to Cm missed by up to 1 eV per atom.", "The density takes Pu's mass number as 244.", "A label such as Br1 counts that element's sites, in the structure's order.", "The formation energy is relative to bcc Li, distorted δ-Pu (not its usual form, antiferromagnetic in r²SCAN+rVV10, unlike the real metal) and solid Br₂.", "Our list of phases has no other structure of this formula, so none was compared.", "A partly filled 5f shell has several states in r²SCAN, and a calculation can end in one that is up to 0.1 eV per atom above the lowest, with another gap and another ranking of the magnetic orders. In our tests, r²SCAN put plutonium's dihalides, Pu₂Cl₅ and Pu₂Br₅ 50 to 150 meV per atom below mixtures of the metal and the trihalide. That is doubtful, since a study of the phase diagram of Pu and PuCl₃ found no lower chloride (Los Alamos report LADC-5728).", "The moments on plutonium are the spins alone, without the orbital moment, which opposes the spin and is usually as large or larger. The real moments on plutonium, and their order, may be quite different, or they may vanish. With five 5f electrons plutonium's real moment is about 1 μB at most, and with six it is zero, so a larger spin here doesn't mean a larger real moment.", "Plutonium has no stable isotope, so this crystal is radioactive.", "Its two gaps alone don't show whether spin–orbit coupling has inverted the bands.", "r²SCAN+rVV10 can choose the wrong magnetic order, or give one to a crystal that really has none."], "caution": "Some of these results are doubtful; see the notes after them.", "values": {"formation_energy_eV_per_atom": -1.734, "energy_above_hull_meV_per_atom": 50, "cohesive_energy_eV_per_atom": 3.69, "band_gap_eV": 0.18, "gap_is_direct": false, "least_direct_gap_eV": 0.33, "density_g_per_cm3": 5.6, "volume_Å3_per_atom": 29.13, "magnetic_order": "ferromagnetic", "kind_of_order_is_decided_in_this_method": false, "net_moment_μB_per_formula_unit": 6.0, "formation_energy_with_spin_orbit_eV_per_atom": -1.694, "band_gap_with_spin_orbit_eV": 0.28, "dimensions_of_bonding": 3, "is_polar": false, "nearest_neighbours_Å": {"Li–Br": 2.47, "Pu–Br": 2.95}, "neighbours": {"Li": "4 Br (1 at 2.47, 2 at 2.51 and 1 at 2.60 Å) [LiBr₄ tetrahedron, angles 97 to 119°]", "Pu": "6 Br (1 at 2.95, 4 at 2.97 and 1 at 3.06 Å) [PuBr₆ octahedron, angles 83 to 103°]", "Br1": "3 Li (2 at 2.51 and 1 at 2.60 Å) and 1 Pu at 3.06 Å", "Br2": "1 Li at 2.47 Å and 2 Pu at 2.97 Å", "Br3": "3 Pu (1 at 2.95 and 2 at 2.97 Å)"}, "shortest_distances_of_other_pairs_Å": {"Li–Li": 3.38, "Pu–Pu": 3.67}, "lowest_mixture_of_other_formulas": [{"formula": "Pu3Br7", "space_group": "P6_3mc", "share_of_atoms": 0.571, "formation_energy_eV_per_atom": -1.907, "structure_is_from": "Alexandria"}, {"formula": "LiBr", "space_group": "Fm-3m", "share_of_atoms": 0.4, "formation_energy_eV_per_atom": -1.736, "structure_is_from": "the Materials Project"}, {"formula": "Pu", "share_of_atoms": 0.029}], "energy_above_that_mixture_meV_per_atom": 50}, "structure": {"cell": {"a": 7.423, "b": 4.018, "c": 9.787, "beta": 93.83}, "sites": [["Li", "2e", 0.1141, 0.25, 0.3972], ["Pu", "2e", 0.4225, 0.25, 0.8505], ["Br", "2e", 0.079, 0.25, 0.6599], ["Br", "2e", 0.4322, 0.25, 0.3374], ["Br", "2e", 0.7823, 0.25, -0.0021]], "relaxed_in": "r²SCAN+rVV10", "before_relaxation": {"source": "a calculated one from the Alexandria database", "space_group": "P2_1/m", "cell": {"a": 7.387, "b": 4.242, "c": 10.393, "beta": 95.4}, "sites": [["Li", "2e", 0.1022, 0.25, 0.4002], ["Pu", "2e", 0.4357, 0.25, 0.837], ["Br", "2e", 0.0832, 0.25, 0.65], ["Br", "2e", 0.4187, 0.25, 0.3269], ["Br", "2e", 0.7561, 0.25, 0.0268]]}}, "notes_on_the_results": {"notes": ["Through its 4 Br, Li shares edges with 2 Li, and corners with 2 Li (Li–Br–Li 106°) and 5 Pu. Through its 6 Br, Pu shares edges with 4 Pu, and corners with 5 Li.", "The magnetic order is undecided, since the lowest states are too close to rank with confidence.", "The band gap is indirect, from the zone-boundary point k = (0.5, 0, −0.5) to a point near k = (0.5, 0.45, −0.46). Both edges of the gap belong to the majority spin. The least direct gap within one spin lies at a point near k = (0.2, 0, 0.46). r²SCAN puts the filled 5f levels of plutonium too high and the empty ones too low, so the real gap may be much wider than r²SCAN's, as it was by 1.5 to 2 eV in our tests of three dioxides. Here k is in the reciprocal axes of the conventional cell."]}, "run_times": {"relaxation_and_ground_state": ["The learned potential PET-OMat, first guess at the structure, which DFT may not use (10 atoms): 9 s on 4 vCPUs (Intel Xeon).", "r²SCAN+rVV10 single point, 3 runs (10 atoms, spin-polarised): from 44 s (30 k-points) to 62 s (60 k-points, light settings) on 4 vCPUs, summing to 2.8 min.", "r²SCAN+rVV10 single point, 15 runs (spin-polarised): from 11 s (10 atoms, 72 k-points, light settings) to 4.0 min (20 atoms, 30 k-points, light settings) on 16 vCPUs, summing to 16 min.", "r²SCAN+rVV10 relaxation (10 atoms, 60 k-points, spin-polarised, 8 steps): 1.9 min on 16 vCPUs (Intel Xeon).", "r²SCAN+rVV10 single point with band energies, 3 runs (10 atoms, spin-polarised): from 27 s (48 k-points, bands at 21 k-points) to 71 s (140 k-points, bands at 40 k-points) on 16 vCPUs (Intel Xeon), summing to 2.5 min.", "r²SCAN+rVV10+SOC single point with band energies, 2 runs (10 atoms, 48 k-points): 2.3 min (bands at 21 k-points) and 4.5 min (with a search for the band edges over many further k-points) on 16 vCPUs.", "Together these used 7.5 vCPU-hours."]}}